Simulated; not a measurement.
{"formula": "Co5Ga3", "space_group": "Cmmm", "property": "electric field gradients and quadrupole couplings", "method": {"name": "r²SCAN", "program": "dft", "known_error": "In our tests on 74 crystals, none a known magnet or with a U, 83 quadrupole couplings lay typically 10% from the measured ones, but small ones can be far off, and in four salts with nearly degenerate d orbitals Fe's Mössbauer splittings were mostly 1.6 to 3 times too large."}, "notes": ["The gradients are for atoms at rest. Vzz is the tensor's principal value of largest size. A coupling is the size of eQVzz/h, for the isotope's tabulated quadrupole moment Q (Stone, IAEA, INDC(NDS)-0833, 2021). A site's number counts its element's sites in the structure's order.", "The gradients are those of the magnetic state, whose order, uneven filling of the orbitals or slight distortion can give a site a gradient or an asymmetry that the structure's symmetry forbids. Where it makes a site's atoms differ, the largest is given. An NQR line leaves out the hyperfine field of that order, which would split it.", "The remaining notes are on the crystal's structure and ground state.", "r²SCAN puts the magnetic metals Cr, Fe and Co too low in energy beside many of their compounds, so one that has been made can seem unstable, most of all where that element is among its competing phases.", "r²SCAN can give a metal moments that are too large, or that the real one lacks, and can choose the wrong order."], "caution": "Some of these results are doubtful; see the notes after them.", "values": {"sites": {"Co1": {"Vzz_1e21_V_per_m2": -0.52, "asymmetry": 0.66, "isotope": "59Co", "quadrupole_coupling_size_MHz": 5.32, "highest_NQR_line_MHz": 1.09}, "Co2": {"Vzz_1e21_V_per_m2": 1.91, "asymmetry": 0.12, "isotope": "59Co", "quadrupole_coupling_size_MHz": 19.4, "highest_NQR_line_MHz": 4.16}, "Co3": {"Vzz_1e21_V_per_m2": 1.7, "asymmetry": 0.11, "isotope": "59Co", "quadrupole_coupling_size_MHz": 17.3, "highest_NQR_line_MHz": 3.7}, "Ga1": {"Vzz_1e21_V_per_m2": -2.26, "asymmetry": 0.14, "Vzz_axis": "along a", "isotope": "69Ga", "quadrupole_coupling_size_MHz": 9.33, "highest_NQR_line_MHz": 4.68}, "Ga2": {"Vzz_1e21_V_per_m2": 1.1, "asymmetry": 0.49, "Vzz_axis": "along a", "isotope": "69Ga", "quadrupole_coupling_size_MHz": 4.54, "highest_NQR_line_MHz": 2.36}}}, "structure": {"cell": {"a": 5.695, "b": 8.074, "c": 4.028}, "sites": [["Co", "2a", 0, 0, 0], ["Co", "4e", 0.25, 0.25, 0], ["Co", "4h", 0.2449, 0, 0.5], ["Ga", "2b", 0.5, 0, 0], ["Ga", "4j", 0, 0.2472, 0.5]], "relaxed_in": "r²SCAN", "starting_structure": "a calculated one from the Alexandria database"}, "ground_state": {"method": "r²SCAN", "program": "dft", "energy_above_hull_meV_per_atom": 4, "magnetic_order": "ferromagnetic"}, "notes_on_the_results": {"notes": ["By Löwdin's projections, Ga1's p orbital along the axis of Vzz holds 1.00 electrons, and the two across it 0.82 each on average; Ga2's p orbital along the axis of Vzz holds 0.81 electrons, and the two across it 0.90 each on average. These counts move charge from anions to cations, so they compare only between sites with like neighbours, and to about 0.03 electron. In our tests an imbalance of under 0.2 electron followed the gradient poorly.", "At Co1, Co2 and Co3, a coarser mesh of k-points may change the gradient by up to a quarter, or by 0.04 × 10²¹ V/m² where it is small."]}, "run_times": {"this_property": ["r²SCAN single point with electric field gradients, 2 runs (8 atoms, spin-polarised): 61 s (1,936 k-points) and 77 s (4,000 k-points) on 16 vCPUs (AMD EPYC).", "r²SCAN single point (8 atoms, 864 k-points, spin-polarised): 33 s on 16 vCPUs (AMD EPYC).", "Together these used 46 vCPU-minutes."]}}